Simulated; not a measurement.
{"formula": "Er2Ru2O7", "space_group": "Fd-3m", "property": "lattice thermal conductivity", "of": {"temperature_K": 600}, "method": {"name": "the phonons' Boltzmann equation with three-phonon, four-phonon and isotope scattering but none by spins, and wave-like tunnelling between branches, on forces from r²SCAN", "program": "Our DFT code, phono3py 4.13 and FourPhonon 1.3, with our own scripts for the force constants", "known_error": "In our test of r²SCAN near 300 K on 7 crystals with such strongly damped phonons, it was typically a factor of 1.4 from the measured value, and mostly too low. None of those was a metal or a magnet, or held hydrogen."}, "notes": ["The conductivity is a mean over directions, for the perfect lattice as it is at 0 K, whether or not that survives to this temperature.", "The force constants were fitted to the forces in 18 randomly displaced supercells, without the long-range forces of Born charges, for which the crystal's gap in r²SCAN is too narrow.", "The strongest bonds set the cubic forces' share, which says little of a loosely held atom.", "The carriers' medians are weighted by the heat that each mode carries, and that of the free path needn't be the product of the other two. These medians follow whichever modes still carry the heat, so more scattering can raise them.", "Branches are counted from the lowest at each wavevector.", "The phonons' mesh has 343 wavevectors, and a listed mode's share of the heat is that of all its equivalent wavevectors together. The modes nearest Γ also stand for the longer waves that the mesh misses, so their shares, and those of the lowest frequencies, depend on the mesh. The four-phonon rates are sampled at random, so the lifetime and share of a mode that is scattered mostly that way can be far off.", "Tunnelling between branches is in the conductivity, and is left out of the shares of the heat and of the medians.", "The 4f levels of Er, which scatter phonons and hold heat in a real crystal, are left out.", "The heat capacity and the diffusivity too are the vibrations' alone.", "Wavevectors q are in the reciprocal axes of the conventional cell.", "Our tests of these vibrations against measurement had no crystal with a partly filled 4f shell in the core.", "The remaining notes are on the crystal's structure and ground state.", "Er is calculated as trivalent, with its 4f electrons held in the core, so their moment and levels are left out. Its PAW file is pslibrary's, regenerated with an added f projector that was set by agreement with VASP.", "r²SCAN can choose the wrong magnetic order, or give one to a crystal that really has none."], "caution": "Some of these results are doubtful; see the notes after them.", "values": {"conductivity_W_per_m_K": 2.2, "isotopically_pure_conductivity_W_per_m_K": 2.2, "conductivity_in_100_nm_grains_W_per_m_K": 1.8, "frequency_below_which_heat_is_carried_in_100_nm_grains_cm-1": {"50%": 59, "90%": 407}, "percent_of_heat_by_the_lowest_three_branches_in_100_nm_grains": 58, "lattice_thermal_diffusivity_mm2_per_s": 0.67, "isochoric_heat_capacity_MJ_per_m3_K": 3.31, "heat_carriers": {"median_free_path_nm": 17, "median_speed_km_per_s": 2.9, "median_lifetime_ps": 6.0, "percent_of_heat_capacity_that_carries_half_the_heat": 0.4}, "frequency_below_which_heat_is_carried_cm-1": {"50%": 50, "90%": 256}, "percent_of_heat_by_frequency_cm-1": {"0 to 100": 75, "100 to 200": 11, "200 to 300": 5, "300 to 400": 1, "400 to 500": 2, "500 to 600": 2, "over 600": 3}, "percent_of_heat_by_branch": {"1": 28, "2": 31, "3": 9, "4": 1, "5": 1, "6": 3, "7 to 66": 28}, "modes_that_carry_the_most_heat": [{"branch": 1, "at": "q = (1/7, 1/7, 1/7)", "equivalent_wavevectors": 8, "frequency_cm-1": 28, "speed_km_per_s": 3.2, "lifetime_ps": 31, "percent_of_heat": 13.8}, {"branch": 2, "at": "q = (1/7, 1/7, 1/7)", "equivalent_wavevectors": 8, "frequency_cm-1": 28, "speed_km_per_s": 3.2, "lifetime_ps": 31, "percent_of_heat": 13.8}, {"branch": 3, "at": "q = (1/7, 1/7, 1/7)", "equivalent_wavevectors": 8, "frequency_cm-1": 51, "speed_km_per_s": 5.8, "lifetime_ps": 4.8, "percent_of_heat": 6.9}, {"branch": 2, "at": "q = (2/7, 2/7, 0)", "equivalent_wavevectors": 12, "frequency_cm-1": 43, "speed_km_per_s": 2.8, "lifetime_ps": 15, "percent_of_heat": 5.7}, {"branch": 2, "at": "q = (3/7, 1/7, 1/7)", "equivalent_wavevectors": 24, "frequency_cm-1": 50, "speed_km_per_s": 2.7, "lifetime_ps": 6.4, "percent_of_heat": 4.1}, {"branch": 1, "at": "q = (3/7, 1/7, 1/7)", "equivalent_wavevectors": 24, "frequency_cm-1": 50, "speed_km_per_s": 2.7, "lifetime_ps": 6.2, "percent_of_heat": 4.1}, {"branch": 1, "at": "q = (2/7, 2/7, 0)", "equivalent_wavevectors": 12, "frequency_cm-1": 43, "speed_km_per_s": 2.9, "lifetime_ps": 7.8, "percent_of_heat": 3.3}, {"branch": 1, "at": "q = (2/7, 0, 0)", "equivalent_wavevectors": 6, "frequency_cm-1": 31, "speed_km_per_s": 3.1, "lifetime_ps": 10, "percent_of_heat": 3.0}], "heat_capacity_weighted_anharmonic_linewidth_percent_of_frequency": 6.7, "cubic_forces_at_classical_thermal_displacements_percent_of_harmonic": 19, "four_phonon_percent_of_heat_carrying_phonons_scattering": 18, "tunnelling_percent_of_conductivity": 27}, "structure": {"origin_choice": 2, "cell": {"a": 10.08}, "sites": [["Er", "16c", 0, 0, 0], ["Ru", "16d", 0.5, 0.5, 0.5], ["O", "8a", 0.125, 0.125, 0.125], ["O", "48f", 0.4118, 0.125, 0.125]], "relaxed_in": "r²SCAN", "starting_structure": "a measured one from the Crystallography Open Database"}, "ground_state": {"method": "r²SCAN", "program": "our DFT code", "energy_above_hull_meV_per_atom": 0, "magnetic_order_without_4f_moments": "antiferromagnetic", "kind_of_order_is_decided_in_this_method": false}, "notes_on_the_results": {"notes": ["The forces are those of the antiferromagnetic state that was calculated, at 0 K. Its spins then have less symmetry than the crystal, so the fit averages the force constants over their domains, and misses the harmonic forces by 4.5%. Heat that the spins carry is left out, and so is their scattering of phonons. That scattering would lower the lattice's part, above all where the spins are disordered. In our test at 300 K, MnF₂, MnO and MnTe, and NiO and Fe₂O₃ with a U, came out at 0.7 to 1.4 times their measured conductivities, but Cr₂O₃ at 3.4 times.", "The conductivity would be 27% higher without four-phonon scattering, and unchanged in the relaxation-time approximation.", "Our own correction for the longest sound waves, which phono3py's mesh samples poorly, gives 15% of the conductivity.", "The grains' walls are taken to scatter every phonon. The conductivity in grains includes 0.60 W/(m K) of tunnelling, which was calculated again with the walls' scattering added to the modes' widths.", "Tunnelling isn't calculated again for the mean values without four-phonon scattering and with one isotope of each element, but is held at 0.60 W/(m K).", "By the fitted force constants, the lowest optical mode at Γ is 64 cm⁻¹, with 99% of its kinetic energy on Er; and the lowest mode of the waves that double the cell, at L, is 65 cm⁻¹, moving the atoms mostly across the wavevector, with 100% of its kinetic energy on Er. A mode can be low because its atoms are heavy, so these shares needn't show which atom is held most loosely.", "At 600 K its phonons are strongly damped. Heat then also shifts their frequencies, which is left out, and can change the value by a third or more.", "A separate calculation of its harmonic spectrum, by frozen waves, found no imaginary mode at its own wavevectors.", "The remaining notes are on the crystal's structure and ground state.", "The magnetic order is undecided, since the states that were compared may fill their orbitals differently.", "In its magnetic order, a distortion shifts atoms by up to 0.02 Å, which is averaged out in the structure that is given.", "Without a U, the gap in r²SCAN of a compound with moments on an open d shell can be several times too narrow.", "The ground state leaves out spin–orbit coupling, which is strong on Ru, and can change or remove the moments, and with them the order and any gap."]}, "run_times": {"this_property": ["Drawing of randomly displaced supercells: 2 s on 4 vCPUs (AMD EPYC).", "Our DFT code, r²SCAN single point, 22 runs (spin-polarised): from 3.6 min (132 atoms, 16 k-points) to 19 min (220 atoms, 20 k-points) on 16 vCPUs (AMD EPYC), summing to 3.4 h.", "phono3py and FourPhonon, phonon Boltzmann transport with three-phonon scattering and randomly sampled four-phonon processes, after a fit of force constants to given forces (22 atoms, 343 three-phonon q-points): 1.9 min on 16 vCPUs (AMD EPYC).", "Together these used 55 vCPU-hours."]}}